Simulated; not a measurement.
{"formula": "C20H20Cl2N2O4", "space_group": "P-1", "property": "electric field gradients and quadrupole couplings", "method": {"name": "r²SCAN+rVV10", "program": "dft", "known_error": "In our tests on 74 crystals, 83 quadrupole couplings of various elements lay typically 10% from the measured ones, and within 25% four times in five, though small ones can be far off."}, "notes": ["The gradients are for atoms at rest. Vzz is the tensor's principal value of largest size. A coupling is the size of eQVzz/h, for the isotope's tabulated quadrupole moment Q (Stone, IAEA, INDC(NDS)-0833, 2021). A site's number counts its element's sites in the structure's order.", "Our tests had no ²H, and no ¹⁴N in a molecule. Where water or a CH₃, NH₃ or NH₄ group turns, a measured coupling is an average, and can be far smaller."], "caution": "Some of these results are doubtful; see the notes after them.", "structure": {"cell": {"a": 7.494, "b": 8.156, "c": 8.354, "alpha": 66.09, "beta": 80.16, "gamma": 87.01}, "sites": [["C", "2i", 0.0193, 0.2424, 0.0099], ["C", "2i", 0.0764, 0.2613, 0.8228], ["C", "2i", 0.0741, 0.7999, 0.6405], ["C", "2i", 0.1455, 0.2736, 0.1004], ["C", "2i", 0.1563, 0.8089, 0.8995], ["C", "2i", 0.2047, 0.8305, 0.7233], ["C", "2i", 0.3357, 0.3319, 0.0176], ["C", "2i", 0.3788, 0.5411, 0.3701], ["C", "2i", 0.4237, 0.3463, 0.4861], ["C", "2i", 0.4555, 0.6812, 0.396], ["H", "2i", 0.0335, 0.7795, 0.2236], ["H", "2i", 0.0979, 0.8151, 0.5037], ["H", "2i", 0.1132, 0.4007, 0.7339], ["H", "2i", 0.1956, 0.1813, 0.8113], ["H", "2i", 0.194, 0.2682, 0.338], ["H", "2i", 0.2557, 0.8315, 0.9691], ["H", "2i", 0.3381, 0.4634, 0.907], ["H", "2i", 0.3396, 0.8748, 0.6503], ["H", "2i", 0.4021, 0.2398, 0.9619], ["H", "2i", 0.4121, 0.3418, 0.1129], ["O", "2i", 0.2797, 0.561, 0.2597], ["O", "2i", 0.347, 0.2246, 0.4664], ["N", "2i", 0.0942, 0.2503, 0.2703], ["Cl", "2i", 0.4093, 0.9015, 0.2602]], "relaxed_in": "r²SCAN+rVV10", "starting_structure": "a measured one from the Crystallography Open Database"}, "values": {"sites": {"C1": {"Vzz_1e21_V_per_m2": 2.98, "asymmetry": 0.17}, "C2": {"Vzz_1e21_V_per_m2": 1.02, "asymmetry": 0.71}, "C3": {"Vzz_1e21_V_per_m2": -3.02, "asymmetry": 0.69}, "C4": {"Vzz_1e21_V_per_m2": -3.0, "asymmetry": 0.87}, "C5": {"Vzz_1e21_V_per_m2": 4.06, "asymmetry": 0.06}, "C6": {"Vzz_1e21_V_per_m2": 3.28, "asymmetry": 0.22}, "C7": {"Vzz_1e21_V_per_m2": 1.1, "asymmetry": 0.64}, "C8": {"Vzz_1e21_V_per_m2": 3.59, "asymmetry": 0.24}, "C9": {"Vzz_1e21_V_per_m2": 3.45, "asymmetry": 0.43}, "C10": {"Vzz_1e21_V_per_m2": 4.6, "asymmetry": 0.06}, "H1": {"Vzz_1e21_V_per_m2": 2.82, "asymmetry": 0.06, "isotope": "2H", "quadrupole_coupling_size_MHz": 0.195, "highest_NQR_line_MHz": 0.149}, "H2": {"Vzz_1e21_V_per_m2": 2.82, "asymmetry": 0.08, "isotope": "2H", "quadrupole_coupling_size_MHz": 0.195, "highest_NQR_line_MHz": 0.15}, "H3": {"Vzz_1e21_V_per_m2": 2.78, "asymmetry": 0.04, "isotope": "2H", "quadrupole_coupling_size_MHz": 0.192, "highest_NQR_line_MHz": 0.146}, "H4": {"Vzz_1e21_V_per_m2": 2.77, "asymmetry": 0.03, "isotope": "2H", "quadrupole_coupling_size_MHz": 0.191, "highest_NQR_line_MHz": 0.145}, "H5": {"Vzz_1e21_V_per_m2": 1.84, "asymmetry": 0.27, "isotope": "2H", "quadrupole_coupling_size_MHz": 0.127, "highest_NQR_line_MHz": 0.104}, "H6": {"Vzz_1e21_V_per_m2": 2.78, "asymmetry": 0.05, "isotope": "2H", "quadrupole_coupling_size_MHz": 0.192, "highest_NQR_line_MHz": 0.146}, "H7": {"Vzz_1e21_V_per_m2": 2.78, "asymmetry": 0.04, "isotope": "2H", "quadrupole_coupling_size_MHz": 0.192, "highest_NQR_line_MHz": 0.146}, "H8": {"Vzz_1e21_V_per_m2": 2.77, "asymmetry": 0.07, "isotope": "2H", "quadrupole_coupling_size_MHz": 0.191, "highest_NQR_line_MHz": 0.147}, "H9": {"Vzz_1e21_V_per_m2": 2.74, "asymmetry": 0.03, "isotope": "2H", "quadrupole_coupling_size_MHz": 0.189, "highest_NQR_line_MHz": 0.143}, "H10": {"Vzz_1e21_V_per_m2": 2.81, "asymmetry": 0.06, "isotope": "2H", "quadrupole_coupling_size_MHz": 0.194, "highest_NQR_line_MHz": 0.148}, "O1": {"Vzz_1e21_V_per_m2": -16.1, "asymmetry": 0.04, "isotope": "17O", "quadrupole_coupling_size_MHz": 9.98, "highest_NQR_line_MHz": 2.99}, "O2": {"Vzz_1e21_V_per_m2": -14.1, "asymmetry": 0.37, "isotope": "17O", "quadrupole_coupling_size_MHz": 8.7, "highest_NQR_line_MHz": 2.54}, "N": {"Vzz_1e21_V_per_m2": 2.3, "asymmetry": 0.92, "isotope": "14N", "quadrupole_coupling_size_MHz": 1.14, "highest_NQR_line_MHz": 1.11}, "Cl": {"Vzz_1e21_V_per_m2": 33.8, "asymmetry": 0.14, "Vzz_axis": "towards a neighbouring C", "isotope": "35Cl", "quadrupole_coupling_size_MHz": 66.8, "highest_NQR_line_MHz": 33.5}}}, "ground_state": {"method": "r²SCAN+rVV10", "program": "dft", "energy_above_hull_meV_per_atom": 246, "magnetic_order": "none"}, "notes_on_the_results": {"notes": ["By Löwdin's projections, Cl's p orbital along the axis of Vzz holds 1.30 electrons, and the two across it 1.94 each on average. These counts move charge from anions to cations, so they compare only between sites with like neighbours, and to about 0.03 electron. In our tests such counts followed large changes of a gradient, but not always those of about 10%.", "Where the asymmetry is near 1, Vzz's sign and axis say little.", "The remaining notes are on the crystal's structure and ground state.", "In our tests on crystals of molecules, so narrow a gap in r²SCAN+rVV10 was typically 25 to 40% narrower than HSE06's, which may itself be too narrow."]}, "run_times": {"this_property": ["r²SCAN+rVV10 single point with electric field gradients (48 atoms, 96 k-points): 20 s on 16 vCPUs (AMD EPYC).", "r²SCAN+rVV10 single point (48 atoms, 96 k-points): 33 s on 16 vCPUs (AMD EPYC).", "Together these used 14 vCPU-minutes."]}}